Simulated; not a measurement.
{"formula": "Cu2ScAlO4", "space_group": "P-3m1", "property": "phonon spectrum", "method": {"name": "harmonic phonons by finite displacements in r²SCAN", "program": "The DFT code for the forces and phonopy 4.13 for the interpolation, with our own scripts for the force constants and sums", "known_error": "In our tests of r²SCAN on insulators without moments, the highest optical frequency at Γ, without any longitudinal shift, was typically 1.3% from the measured one (91 crystals) and the entropy at 298 K 1.2% (62), with nine in ten within about 6 and 4%, but one soft polar mode was 30% too low."}, "notes": ["The force constants are from frozen waves at 8 distinct wavevectors, on a superlattice that is at least 12 Å across.", "The LO–TO splitting is from Born charges and ε∞ found by perturbation theory with r²SCAN.", "The optical frequencies at Γ are without the shift of the longitudinal modes.", "The sums over the modes are given whether or not the crystal survives to each temperature, and leave out anharmonicity and thermal expansion.", "An instability between the calculated wavevectors could be missed, as could a weak one to a uniform strain.", "The Debye temperature is that of a Debye spectrum with the same mean frequency, and can lie far from the usual one, which rests on the sound waves.", "The dispersion's lines are in the reciprocal axes of the conventional cell, and run from Γ up to the wave that doubles the primitive cell. A point with * is interpolated, which is least sure for the lowest branches, and can make a real mode imaginary. At ζ = 0 the longitudinal modes have their shift for that direction.", "The remaining notes are on the crystal's structure and ground state.", "r²SCAN binds monovalent Cu in oxides too weakly against divalent Cu and the metal, by about 0.1 eV for each Cu atom in our test against measurement. So it makes Cu₂O unstable against CuO and Cu, though the real one is stable.", "r²SCAN puts Cu's and Ag's filled d levels too high, so such a compound's gap is typically 0.8 to 1.5 eV too narrow, and can close."], "structure": {"cell": {"a": 3.029, "c": 11.388}, "sites": [["Cu", "2d", "1/3", "2/3", 0.257], ["Sc", "1a", 0, 0, 0], ["Al", "1b", 0, 0, 0.5], ["O", "2d", "1/3", "2/3", 0.0964], ["O", "2d", "1/3", "2/3", 0.4197]], "relaxed_in": "r²SCAN", "starting_structure": "a calculated one from the Open Quantum Materials Database"}, "values": {"has_imaginary_modes": false, "highest_frequency_cm-1": 807, "optical_frequencies_at_gamma_cm-1": [62, 62, 107, 107, 149, 149, 252, 300, 387, 387, 395, 395, 400, 400, 419, 423, 423, 647, 727, 771, 771], "highest_longitudinal_frequency_at_gamma_cm-1": 807, "frequencies_at_zone_boundary_cm-1": {"A": [35, 35, 37, 37, 125, 125, 139, 139, 140, 148, 359, 389, 389, 390, 390, 404, 404, 404, 422, 422, 739, 744, 782, 806], "M": [66, 77, 97, 102, 115, 223, 224, 226, 284, 292, 321, 415, 422, 422, 454, 460, 476, 500, 536, 546, 636, 636, 666, 698], "L": [67, 73, 96, 104, 119, 223, 224, 225, 284, 292, 322, 415, 419, 424, 448, 460, 479, 502, 535, 548, 630, 643, 662, 699]}, "dispersion_cm-1": {"(ζ, 0, 0)": {"ζ = 0": [0, 0, 0, 62, 62, 107, 107, 149, 149, 252, 300, 387, 387, 395, 395, 400, 419, 423, 423, 587, 647, 727, 771, 771], "ζ = 1/8*": [42, 58, 82, 100, 101, 112, 153, 162, 192, 258, 292, 379, 401, 402, 405, 409, 425, 431, 467, 591, 644, 710, 717, 762], "ζ = 1/4": [82, 87, 91, 92, 104, 168, 204, 217, 260, 296, 320, 364, 373, 410, 419, 421, 438, 443, 539, 590, 640, 644, 690, 743], "ζ = 3/8*": [72, 83, 96, 103, 115, 210, 222, 228, 258, 309, 342, 392, 417, 423, 423, 448, 454, 460, 545, 575, 629, 649, 663, 717], "ζ = 1/2": [66, 77, 97, 102, 115, 223, 224, 226, 284, 292, 321, 415, 422, 422, 454, 460, 476, 500, 536, 546, 636, 636, 666, 698]}, "(ζ, ζ, 0)": {"ζ = 0": [0, 0, 0, 62, 62, 107, 107, 149, 149, 252, 300, 387, 387, 395, 395, 400, 419, 423, 423, 587, 647, 727, 771, 771], "ζ = 1/6*": [80, 90, 91, 100, 103, 210, 218, 227, 257, 314, 340, 356, 378, 422, 422, 430, 435, 445, 547, 590, 625, 645, 678, 735], "ζ = 1/4": [68, 84, 90, 96, 109, 212, 218, 280, 307, 350, 379, 382, 417, 429, 439, 452, 459, 464, 534, 565, 621, 643, 657, 701], "ζ = 1/3*": [59, 86, 86, 88, 101, 215, 215, 265, 387, 389, 389, 411, 411, 438, 438, 438, 468, 468, 518, 549, 627, 627, 674, 674], "ζ = 1/2": [66, 77, 97, 102, 115, 223, 224, 226, 284, 292, 321, 415, 422, 422, 454, 460, 476, 500, 536, 546, 636, 636, 666, 698]}, "(0, 0, ζ)": {"ζ = 0": [0, 0, 0, 62, 62, 107, 107, 149, 149, 252, 301, 387, 387, 395, 395, 400, 400, 423, 423, 425, 727, 766, 771, 807], "ζ = 1/8*": [9, 9, 37, 60, 60, 109, 109, 148, 148, 238, 313, 387, 387, 394, 394, 401, 401, 423, 423, 423, 728, 762, 774, 807], "ζ = 1/4*": [18, 18, 53, 53, 73, 115, 115, 145, 145, 210, 333, 387, 387, 392, 392, 402, 402, 417, 423, 423, 731, 755, 778, 807], "ζ = 3/8*": [27, 27, 45, 45, 109, 121, 121, 141, 141, 178, 351, 388, 388, 391, 391, 403, 403, 409, 422, 422, 735, 749, 781, 806], "ζ = 1/2": [35, 35, 37, 37, 125, 125, 139, 139, 140, 148, 359, 389, 389, 390, 390, 404, 404, 404, 422, 422, 739, 744, 782, 806]}}, "density_of_states": {"bin_width_cm-1": 50, "percent_of_modes": [0, 15, 7, 3, 8, 5, 5, 8, 17, 7, 4, 4, 7, 5, 4, 1, 0]}, "mean_frequency_cm-1": 366, "mean_frequency_by_element_cm-1": {"Cu": 160, "Sc": 310, "Al": 360, "O": 484}, "debye_temperature_of_the_mean_frequency_K": 701, "widest_gap_cm-1": 26, "branch_groups": [{"branches": 20, "range_cm-1": [0, 593], "kinetic_energy_percent": {"O": 42, "Cu": 29, "Al": 15, "Sc": 15}}, {"branches": 4, "range_cm-1": [619, 807], "kinetic_energy_percent": {"O": 90}}], "zero_point_energy_meV_per_atom": 68.0, "vibrational_free_energy_meV_per_atom": {"50 K": 68, "100 K": 66, "200 K": 56, "298 K": 40, "600 K": -47, "1000 K": -217}, "vibrational_entropy_J_per_K_mol_atoms": {"50 K": 1.7, "100 K": 5.4, "200 K": 12.9, "298 K": 19.6, "600 K": 34.5, "1000 K": 46.6}, "isochoric_heat_capacity_J_per_K_mol_atoms": {"50 K": 3.4, "100 K": 7.5, "200 K": 14.7, "298 K": 18.8, "600 K": 23.0, "1000 K": 24.2}, "isochoric_specific_heat_at_298_K_J_per_g_K": 0.571, "mean_on_site_force_constant_N_per_m": {"Cu": 168, "Sc": 319, "Al": 230, "O": 243}, "rms_displacement_along_one_axis_at_298_K_Å": {"Cu": 0.107, "Sc": 0.077, "Al": 0.067, "O": 0.073}, "rms_displacement_along_one_axis_at_0_K_Å": {"Cu": 0.049, "Sc": 0.042, "Al": 0.045, "O": 0.051}, "rms_displacement_by_axis_at_298_K_Å": {"Cu": {"c": 0.06, "perpendicular to c": 0.124}, "Sc": {"c": 0.105, "perpendicular to c": 0.058}, "Al": {"c": 0.069, "perpendicular to c": 0.066}, "O": {"c": 0.065, "perpendicular to c": 0.076}}}, "ground_state": {"method": "r²SCAN", "program": "dft", "energy_above_hull_meV_per_atom": 83, "magnetic_order": "none"}, "notes_on_the_results": {"notes": ["The zone's boundary is listed only where a wave doubles the cell. The softest mode there has 41% of its kinetic energy on Sc, 31% on Cu and 28% on O, and moves the atoms mostly perpendicular to c."]}, "run_times": {"this_property": ["r²SCAN single point, 11 runs (8 atoms, 288 k-points): 11 to 27 s each on 4 vCPUs (AMD EPYC), summing to 4.0 min.", "r²SCAN single point, 51 runs: from 11 s (16 atoms, 144 k-points) to 34 s (32 atoms, 72 k-points) on 16 vCPUs, summing to 18 min.", "r²SCAN DFPT permittivity and Born charges with their ground state (8 atoms, 225 k-points, further k-points of its own for the field's response): 10 s on 16 vCPUs (AMD EPYC).", "phonopy, phonon spectrum and thermal properties from given force constants (8 atoms): 2 s on 4 vCPUs (Intel Xeon).", "phonopy, phonon density of states from given force constants (8 atoms): 2 s on 4 vCPUs (Intel Xeon).", "phonopy, phonon dispersion from given force constants (8 atoms): 1 s on 4 vCPUs (Intel Xeon).", "Together these used 5.0 vCPU-hours."]}}